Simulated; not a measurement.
{"material": "amorphous SiO₂/largely crystalline HfO₂ with an oxide layer of 50% Ca and 50% Pr", "family": "dipole layers between amorphous silica and largely crystalline hafnia", "design": {"dopant": "Pr", "codopant": "Ca", "share": 50}, "added_cations_1e14_per_cm2": {"Ca": 3.63, "Pr": 3.63}, "method": "Learned potentials made this structure. NEP89 quenched the two films, and PET-MAD relaxed them, and then, with every mass set to 25 u, melted the middle of the stack at 5000 K, held it at 3200 K for 4.5 ps, cooled it to 1400 K in 9 ps and then to 100 K, and relaxed it. r²SCAN in our DFT code at 500 eV (PAW, Γ point, dipole correction) then relaxed it for up to 12 steps, towards 0.12 eV/Å. Atoms tagged 0 stayed where the potentials put them, and those tagged 2 moved as one body. The undoped stacks' and crystalline oxides' values were calculated beforehand in our DFT code, with the same PAW files. A threshold shift is the vacuum step of a blank, which is the same stack with a layer of HfO₂, less this stack's. The learned potential is poor for open 4f shells, so it melted La in place of Pr, and only the DFT relaxation tells the two apart. There Pr is trivalent, with its 4f electrons held in the core, so their levels are left out of the gap.", "check_against_measurements": "This method missed its check: for six elements, differences between mean shifts were 0.32 V off, where 0.25 was allowed and predicting no change gives 0.44. That supports a large change's direction, and not its size. The other quantities are unchecked. No measured shift was compared for Ca. No measured shift was compared for Pr.", "limits": "There is no silicon channel, gate metal or fixed charge, and the layer was put at the interface by hand. The potentials have no explicit long-range electrostatics. PET-MAD's energies favour large dipoles more than r²SCAN's do, so it probably exaggerates differences between layers. The slab's free faces can set its gap. The melt's height is fixed by an assumed volume for each oxide, which the added thickness mostly repeats.", "note": "This is one small glass. Its step scatters from glass to glass by 0.6 to 1.2 V, depending on the layer, so only the mean of many is a prediction. A state's shares are as our DFT code divides it among the atoms, and another division would give other shares.", "caution": "Some of these results are doubtful; see the notes after them.", "zero_of_the_shifts": "The blank only adds HfO₂ to HfO₂, which should shift nothing, yet its vacuum step lies 0.26 ± 0.05 V from that of the stack with no layer, for an unknown cause. So the zero of these shifts is unsure by about that much, and those from the blank were mostly more negative than the measured ones.", "threshold_shift_of_all_cells_V": {"mean": -0.807, "standard_error": 0.086, "cells": 125, "mean_from_the_stack_with_no_layer": -0.549}, "r2SCAN": {"vacuum_step_hafnia_less_silica_eV": -0.932, "slab_gap_eV": 4.154, "highest_filled_state_shares": {"O": 0.94, "Si": 0.02, "Hf": 0.02, "Pr": 0.01, "Ca": 0.01}, "lowest_empty_state_shares": {"O": 0.42, "Si": 0.02, "Hf": 0.03, "Pr": 0.49, "Ca": 0.04}, "threshold_shift_V": -0.334, "largest_force_left_eV_per_angstrom": 0.089, "dopants": {"Ca": {"effective_coordination_number": 5.37, "oxygen_bond_angstrom": 2.384, "share_of_its_oxygens_on_Si": 0.58, "share_of_its_oxygens_on_Hf": 0.53}, "Pr": {"effective_coordination_number": 5.95, "oxygen_bond_angstrom": 2.468, "share_of_its_oxygens_on_Si": 0.68, "share_of_its_oxygens_on_Hf": 0.45}}, "Si_O_Si_bridges": 39, "oxygens_on_one_Si": 18, "O_O_bonds": 0}, "structure_from_the_learned_potentials": {"cell_angstrom": [10.5, 10.5, 29.0], "elements": "O O Si O O O O O O Si Si O Si Si Si O O O Si O O O Si O O O Si Si O O Si O O O Si O Si O O Si O O O O O Si O Si O Si Si O O Si Si Si O O O O O Si O O O O Si Si O O O O Hf O O Hf Hf O O Hf O O O Hf O O O O O O O O O Hf O O O Hf Hf O O Hf O Hf O O Hf O Hf O Hf O O O Hf O Hf Hf O O O O O Hf Hf O Hf Hf Hf Hf O O O O O O Hf O O O O Hf O O Pr Ca Pr Ca Pr O O Pr O O Ca Ca O O O O O O", "tags": "011110111000001011111011111000010110111000100010011000110110111011010101211221211111222112112222112221111222212121111222221121121111112211222222111111111111111111", "positions_angstrom": [[4.499, 5.243, 8.042], [2.152, 2.866, 9.643], [7.93, 2.053, 16.318], [6.888, 5.069, 13.409], [1.074, 10.415, 9.939], [5.368, 9.921, 7.872], [7.851, 9.5, 12.396], [9.06, 10.121, 10.118], [3.846, 8.0, 17.002], [0.792, 3.009, 8.693], [7.914, 2.068, 6.418], [8.447, 5.785, 8.552], [2.76, 0.124, 5.678], [0.438, 2.083, 5.908], [7.742, 6.175, 9.987], [2.792, 8.955, 5.265], [2.178, 3.802, 12.1], [6.102, 6.375, 9.885], [0.324, 7.062, 12.713], [8.13, 5.019, 11.053], [8.2, 7.649, 10.4], [0.823, 3.657, 5.523], [0.466, 7.033, 15.595], [6.056, 1.214, 9.87], [1.527, 6.388, 11.795], [5.862, 3.872, 9.684], [2.758, 2.585, 11.118], [3.788, 9.513, 8.066], [1.086, 4.467, 7.974], [6.609, 2.054, 5.413], [2.963, 7.455, 6.096], [3.602, 5.792, 13.25], [4.731, 3.863, 5.788], [6.928, 2.777, 11.845], [4.988, 5.235, 9.573], [4.02, 1.155, 5.26], [2.787, 5.377, 11.949], [10.175, 8.301, 11.884], [5.695, 9.604, 16.261], [8.201, 5.135, 7.095], [9.337, 1.757, 5.665], [6.716, 5.608, 6.526], [10.203, 1.009, 11.958], [8.079, 3.522, 7.123], [2.84, 0.066, 7.297], [6.01, 0.874, 8.288], [4.351, 2.696, 11.293], [5.057, 2.26, 5.946], [9.622, 5.495, 6.324], [10.226, 0.753, 10.386], [5.827, 2.606, 10.677], [3.342, 8.028, 7.573], [1.396, 0.926, 5.218], [5.08, 5.308, 6.513], [2.436, 10.117, 10.77], [7.742, 4.172, 12.412], [7.493, 1.018, 7.609], [2.648, 9.047, 11.932], [8.913, 3.35, 13.181], [1.676, 6.366, 6.112], [3.734, 5.433, 10.598], [4.687, 8.482, 15.645], [10.151, 2.278, 9.662], [4.261, 6.503, 5.715], [3.565, 9.762, 9.653], [9.956, 5.838, 13.246], [0.707, 5.04, 6.462], [8.783, 8.914, 11.224], [0.707, 1.94, 7.49], [2.542, 1.063, 11.635], [5.08, 1.998, 7.559], [1.336, 5.664, 15.506], [9.091, 4.706, 22.243], [7.032, 7.517, 17.785], [7.426, 4.92, 18.178], [3.839, 2.119, 23.349], [7.339, 2.12, 23.351], [3.974, 10.319, 18.147], [5.588, 6.068, 23.724], [0.645, 1.255, 16.376], [2.087, 10.187, 20.01], [2.094, 7.478, 19.256], [2.098, 4.985, 20.141], [2.174, 9.171, 17.954], [0.335, 8.842, 21.967], [9.092, 3.263, 23.773], [3.839, 8.841, 21.964], [3.671, 5.026, 18.074], [7.33, 10.164, 18.246], [3.843, 6.12, 21.765], [8.848, 3.454, 16.221], [0.224, 2.375, 18.088], [7.334, 8.84, 21.966], [9.084, 9.954, 22.25], [7.337, 6.121, 21.765], [9.085, 0.82, 23.723], [3.969, 2.446, 17.956], [0.347, 6.305, 19.672], [5.587, 9.958, 22.253], [7.344, 3.591, 21.957], [2.088, 3.261, 23.766], [0.276, 0.96, 19.69], [5.585, 10.211, 20.136], [5.561, 3.801, 18.288], [9.224, 7.405, 19.335], [0.34, 6.122, 21.764], [5.592, 4.708, 22.242], [5.588, 0.823, 23.729], [0.336, 7.365, 23.353], [9.138, 10.29, 20.178], [3.838, 7.366, 23.353], [5.387, 7.51, 19.682], [9.083, 8.509, 23.778], [5.534, 5.004, 20.005], [9.132, 3.734, 18.454], [5.363, 7.162, 15.005], [7.361, 6.448, 19.507], [0.338, 2.118, 23.347], [2.087, 6.066, 23.72], [3.842, 3.59, 21.955], [2.088, 0.819, 23.72], [0.335, 0.871, 21.764], [0.417, 10.292, 18.001], [7.383, 1.018, 19.682], [7.334, 7.365, 23.354], [5.666, 2.253, 19.781], [2.062, 3.613, 18.245], [2.087, 9.953, 22.248], [5.72, 9.034, 18.329], [3.761, 6.278, 19.676], [2.237, 0.045, 16.177], [9.106, 5.001, 20.121], [2.123, 2.238, 19.723], [9.019, 2.292, 19.845], [3.845, 0.871, 21.766], [2.087, 8.509, 23.776], [3.906, 1.15, 19.693], [0.354, 4.918, 18.198], [7.335, 0.871, 21.767], [0.34, 3.591, 21.953], [5.584, 8.512, 23.782], [2.091, 4.705, 22.242], [9.088, 6.068, 23.722], [5.59, 3.265, 23.768], [8.523, 0.973, 13.445], [9.034, 8.799, 17.499], [7.315, 5.686, 15.576], [3.713, 5.537, 15.617], [4.45, 1.134, 16.064], [9.371, 6.933, 15.884], [3.912, 9.271, 14.453], [0.412, 3.891, 14.163], [0.967, 8.026, 16.787], [9.019, 0.83, 16.205], [1.765, 9.979, 13.785], [4.494, 7.835, 12.762], [7.309, 2.329, 17.845], [1.911, 2.934, 16.277], [0.395, 1.393, 14.431], [0.834, 7.837, 14.131], [5.529, 4.248, 16.328], [6.762, 1.75, 15.251]]}, "structure_after_r2SCAN": {"cell_angstrom": [10.5, 10.5, 29.0], "elements": "O O Si O O O O O O Si Si O Si Si Si O O O Si O O O Si O O O Si Si O O Si O O O Si O Si O O Si O O O O O Si O Si O Si Si O O Si Si Si O O O O O Si O O O O Si Si O O O O Hf O O Hf Hf O O Hf O O O Hf O O O O O O O O O Hf O O O Hf Hf O O Hf O Hf O O Hf O Hf O Hf O O O Hf O Hf Hf O O O O O Hf Hf O Hf Hf Hf Hf O O O O O O Hf O O O O Hf O O Pr Ca Pr Ca Pr O O Pr O O Ca Ca O O O O O O", "tags": "011110111000001011111011111000010110111000100010011000110110111011010101211221211111222112112222112221111222212121111222221121121111112211222222111111111111111111", "positions_angstrom": [[4.499, 5.243, 8.042], [2.168, 2.881, 9.64], [8.11, 2.582, 16.034], [6.907, 5.116, 13.308], [1.098, 10.469, 9.734], [5.368, 9.921, 7.872], [7.947, 9.656, 12.334], [9.032, 10.213, 9.963], [4.012, 8.5, 16.731], [0.792, 3.009, 8.693], [7.914, 2.068, 6.418], [8.447, 5.785, 8.552], [2.76, 0.124, 5.678], [0.438, 2.083, 5.908], [7.686, 6.284, 9.926], [2.792, 8.955, 5.265], [2.25, 3.838, 12.102], [6.034, 6.403, 9.864], [0.169, 7.258, 12.657], [8.131, 5.151, 10.978], [8.0, 7.816, 10.28], [0.823, 3.657, 5.523], [0.546, 7.495, 15.441], [6.044, 1.23, 9.868], [1.32, 6.229, 11.989], [5.791, 3.89, 9.715], [2.782, 2.602, 11.112], [3.788, 9.513, 8.066], [1.086, 4.467, 7.974], [6.609, 2.054, 5.413], [2.963, 7.455, 6.096], [3.668, 6.003, 13.078], [4.731, 3.863, 5.788], [6.992, 2.824, 11.796], [4.936, 5.255, 9.572], [4.02, 1.155, 5.26], [2.756, 5.449, 11.908], [10.135, 8.275, 11.533], [5.814, 10.09, 15.897], [8.201, 5.135, 7.095], [9.337, 1.757, 5.665], [6.716, 5.608, 6.526], [10.366, 0.816, 11.874], [8.079, 3.522, 7.123], [2.84, 0.066, 7.297], [6.01, 0.874, 8.288], [4.377, 2.674, 11.372], [5.057, 2.26, 5.946], [9.622, 5.495, 6.324], [10.256, 0.748, 10.287], [5.835, 2.617, 10.689], [3.342, 8.028, 7.573], [1.396, 0.926, 5.218], [5.08, 5.308, 6.513], [2.376, 10.124, 10.664], [7.785, 4.266, 12.308], [7.493, 1.018, 7.609], [2.484, 9.02, 11.798], [9.079, 3.51, 12.912], [1.676, 6.366, 6.112], [3.609, 5.482, 10.501], [4.819, 8.928, 15.334], [10.156, 2.314, 9.672], [4.261, 6.503, 5.715], [3.593, 9.756, 9.649], [9.656, 6.232, 13.361], [0.707, 5.04, 6.462], [8.736, 9.028, 11.086], [0.707, 1.94, 7.49], [2.555, 1.052, 11.554], [5.08, 1.998, 7.559], [1.441, 6.156, 15.284], [9.273, 5.269, 21.932], [7.221, 8.098, 17.528], [7.605, 5.483, 17.857], [4.021, 2.682, 23.038], [7.521, 2.683, 23.04], [4.159, 10.864, 17.831], [5.77, 6.631, 23.413], [0.868, 1.769, 16.093], [2.282, 10.742, 19.708], [2.264, 8.023, 18.966], [2.275, 5.531, 19.831], [2.369, 9.705, 17.662], [0.517, 9.405, 21.656], [9.274, 3.826, 23.462], [4.021, 9.404, 21.653], [3.854, 5.554, 17.788], [7.464, 10.761, 17.896], [4.025, 6.683, 21.454], [9.018, 3.99, 15.874], [0.4, 2.929, 17.786], [7.515, 9.403, 21.655], [9.266, 10.517, 21.939], [7.519, 6.684, 21.454], [9.266, 1.383, 23.412], [4.139, 2.978, 17.653], [0.524, 6.862, 19.37], [5.769, 10.521, 21.942], [7.526, 4.154, 21.646], [2.27, 3.824, 23.456], [0.448, 1.524, 19.384], [5.768, 10.764, 19.824], [5.738, 4.349, 17.992], [9.399, 7.963, 19.1], [0.521, 6.685, 21.453], [5.774, 5.271, 21.931], [5.77, 1.386, 23.418], [0.518, 7.928, 23.042], [9.31, 10.842, 19.846], [4.02, 7.929, 23.042], [5.535, 8.081, 19.38], [9.265, 9.072, 23.467], [5.722, 5.574, 19.702], [9.309, 4.294, 18.159], [5.502, 7.577, 14.736], [7.532, 6.998, 19.207], [0.519, 2.681, 23.036], [2.269, 6.629, 23.409], [4.023, 4.153, 21.644], [2.269, 1.382, 23.409], [0.517, 1.434, 21.453], [0.622, 10.844, 17.711], [7.557, 1.577, 19.368], [7.516, 7.928, 23.043], [5.846, 2.807, 19.476], [2.231, 4.162, 17.964], [2.269, 10.516, 21.937], [5.892, 9.582, 18.008], [3.942, 6.836, 19.371], [2.444, 0.557, 15.866], [9.282, 5.548, 19.813], [2.298, 2.791, 19.427], [9.2, 2.857, 19.556], [4.027, 1.434, 21.455], [2.269, 9.072, 23.465], [4.087, 1.69, 19.38], [0.532, 5.466, 17.908], [7.517, 1.434, 21.456], [0.521, 4.154, 21.642], [5.766, 9.075, 23.471], [2.273, 5.268, 21.931], [9.27, 6.631, 23.411], [5.772, 3.828, 23.457], [8.692, 1.196, 13.349], [9.211, 9.365, 17.297], [7.522, 6.173, 15.238], [3.858, 5.948, 15.392], [4.638, 1.681, 15.756], [9.489, 7.42, 15.868], [3.975, 9.58, 14.119], [0.468, 4.326, 13.999], [1.142, 8.585, 16.494], [9.207, 1.362, 15.928], [1.819, 10.307, 13.58], [4.499, 8.068, 12.512], [7.532, 2.896, 17.56], [2.082, 3.464, 15.961], [0.549, 1.848, 14.171], [0.709, 8.23, 13.91], [5.704, 4.719, 16.05], [6.934, 2.2, 15.009]]}, "notes_on_the_results": {"known_limit": "Where our DFT code holds a lanthanide's 4f shell in the core, it uses pslibrary's PAW files with an added f projector. That projector was set by agreement with VASP, so a repeat in VASP isn't wholly independent. "}, "run_times": ["melt and quench of 2 cells with the learned potential PET-MAD, 64 runs (162 atoms): 2,072 to 5,404 s each on 4 vCPUs (AMD EPYC, Intel Xeon).", "r²SCAN relaxation in our DFT code, 126 runs (162 atoms): 146 to 1,388 s each on 16 vCPUs (AMD EPYC, Intel Xeon).", "HSE06 single point in our DFT code, 4 runs (162 atoms): 453 to 1,267 s each on 16 vCPUs (AMD EPYC, Intel Xeon)."]}